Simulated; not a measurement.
{"material": "amorphous SiO₂/largely crystalline HfO₂ with an oxide layer of 75% Sr and 25% B", "family": "dipole layers between amorphous silica and largely crystalline hafnia", "design": {"dopant": "B", "codopant": "Sr", "share": 75}, "added_cations_1e14_per_cm2": {"B": 1.81, "Sr": 5.44}, "method": "Learned potentials made this structure. NEP89 quenched the two films, and PET-MAD relaxed them, and then, with every mass set to 25 u, melted the middle of the stack at 5000 K, held it at 3200 K for 4.5 ps, cooled it to 1400 K in 9 ps and then to 100 K, and relaxed it. r²SCAN at 500 eV (PAW, Γ point, dipole correction) then relaxed it for up to 12 steps, towards 0.12 eV/Å. Atoms tagged 0 stayed where the potentials put them, and those tagged 2 moved as one body. The undoped stacks' and crystalline oxides' values were calculated beforehand in the DFT code, with the same PAW files. A threshold shift is the vacuum step of a blank, which is the same stack with a layer of HfO₂, less this stack's.", "check_against_measurements": "This method missed its check: for six elements, differences between mean shifts were 0.32 V off, where 0.25 was allowed and predicting no change gives 0.44. That supports a large change's direction, and not its size. The other quantities are unchecked. No measured shift was compared for B. Measured with Sr alone, in other stacks: the most negative of five caps of unknown dose (Kirsch et al., Applied Physics Letters, 2008), whose shifts were 0.25 to 0.6 V in size (Sivasubramani et al., VLSI Symposium 2007).", "limits": "There is no silicon channel, gate metal or fixed charge, and the layer was put at the interface by hand. The potentials have no explicit long-range electrostatics. PET-MAD's energies favour large dipoles more than r²SCAN's do, so it probably exaggerates differences between layers. The slab's free faces can set its gap. The melt's height is fixed by an assumed volume for each oxide, which the added thickness mostly repeats.", "note": "This is one small glass. Its step scatters from glass to glass by 0.6 to 1.2 V, depending on the layer, so only the mean of many is a prediction. A state's shares are as the DFT code divides it among the atoms, and another division would give other shares.", "zero_of_the_shifts": "The blank only adds HfO₂ to HfO₂, which should shift nothing, yet its vacuum step lies 0.26 ± 0.05 V from that of the stack with no layer, for an unknown cause. So the zero of these shifts is unsure by about that much, and those from the blank were mostly more negative than the measured ones.", "threshold_shift_of_all_cells_V": {"mean": -0.932, "standard_error": 0.089, "cells": 127, "mean_from_the_stack_with_no_layer": -0.661}, "r2SCAN": {"vacuum_step_hafnia_less_silica_eV": -1.7, "slab_gap_eV": 3.435, "highest_filled_state_shares": {"O": 0.95, "Si": 0.04, "Hf": 0.0, "B": 0.0, "Sr": 0.01}, "lowest_empty_state_shares": {"O": 0.39, "Si": 0.0, "Hf": 0.61, "B": 0.0, "Sr": 0.0}, "threshold_shift_V": 0.404, "largest_force_left_eV_per_angstrom": 0.071, "dopants": {"B": {"effective_coordination_number": 2.94, "oxygen_bond_angstrom": 1.372, "share_of_its_oxygens_on_Si": 0.17, "share_of_its_oxygens_on_Hf": 0.67}, "Sr": {"effective_coordination_number": 4.93, "oxygen_bond_angstrom": 2.519, "share_of_its_oxygens_on_Si": 0.69, "share_of_its_oxygens_on_Hf": 0.38}}, "Si_O_Si_bridges": 41, "oxygens_on_one_Si": 14, "O_O_bonds": 0}, "structure_from_the_learned_potentials": {"cell_angstrom": [10.5, 10.5, 29.0], "elements": "O O Si O O O O Si O O O Si O O O Si O Si Si O O O O O O O Si O Si Si O O O Si O O Si O Si O Si O O O O Si O O Si O Si O O O O Si O O Si O O Si Si O O Si Si O Si Si O O O O Hf O O O O O O O O O Hf Hf O Hf Hf O O Hf O Hf O O O Hf O Hf Hf O O O O O O Hf Hf O O O Hf Hf O O Hf O Hf O O Hf O O O Hf O O O O Hf Hf O Hf O O O Hf O O O O Hf Hf B O Sr Sr O O B Sr O O O O O O Sr Sr Sr", "tags": "10001001100001100100101100100110101011111001100111110011100001001111001122121112221222121112211211212121222122111212121122221221111222112111212111111111111111111", "positions_angstrom": [[6.396, 9.112, 9.934], [10.329, 9.98, 5.513], [3.38, 1.358, 6.216], [6.757, 5.049, 8.41], [0.617, 9.306, 10.039], [6.169, 8.656, 5.712], [4.841, 9.188, 7.895], [3.101, 9.849, 11.928], [7.924, 2.336, 12.682], [3.032, 5.545, 5.288], [8.821, 7.913, 5.589], [7.364, 7.682, 6.256], [7.902, 3.769, 6.441], [1.352, 5.285, 11.754], [3.179, 2.178, 10.412], [0.332, 0.782, 6.331], [10.494, 8.426, 7.621], [4.201, 2.104, 9.185], [10.331, 9.633, 8.71], [9.469, 2.91, 8.437], [9.322, 4.66, 11.001], [4.723, 3.605, 9.037], [5.345, 2.189, 12.857], [5.356, 0.963, 9.455], [10.488, 4.592, 6.733], [1.016, 7.548, 5.322], [0.328, 4.422, 10.695], [3.54, 8.05, 5.95], [9.413, 3.357, 6.876], [6.542, 3.245, 12.498], [2.445, 3.182, 12.837], [0.295, 0.471, 7.935], [0.694, 2.804, 10.98], [10.304, 8.426, 5.991], [6.652, 4.548, 13.374], [1.853, 0.997, 5.895], [3.125, 5.799, 15.568], [5.14, 5.917, 10.383], [5.377, 0.741, 13.673], [9.564, 0.401, 13.453], [2.09, 2.178, 11.584], [9.912, 2.078, 6.009], [6.963, 6.157, 5.952], [6.564, 3.69, 10.862], [1.044, 4.92, 9.297], [3.625, 4.202, 6.054], [1.872, 6.428, 7.453], [2.314, 8.506, 12.223], [7.808, 8.565, 9.292], [3.815, 9.553, 10.405], [5.779, 4.644, 9.684], [7.298, 10.32, 17.638], [3.558, 1.579, 7.823], [3.666, 2.724, 5.364], [6.867, 0.095, 13.405], [5.082, 9.845, 9.391], [4.285, 10.272, 12.964], [4.324, 0.111, 5.749], [2.386, 6.914, 5.969], [5.187, 4.408, 6.421], [7.48, 7.823, 7.856], [0.457, 4.628, 15.794], [4.714, 9.126, 6.294], [2.556, 3.998, 7.277], [2.793, 5.695, 13.954], [1.799, 4.645, 13.201], [8.152, 1.066, 13.756], [2.025, 0.62, 12.029], [6.7, 4.818, 6.798], [1.29, 4.928, 7.689], [8.568, 7.772, 10.43], [8.706, 9.926, 8.983], [6.392, 5.654, 23.648], [1.142, 8.408, 21.887], [2.636, 8.223, 18.08], [1.133, 5.68, 21.696], [4.365, 4.338, 17.901], [9.82, 0.919, 18.028], [1.125, 3.788, 18.524], [4.646, 8.409, 21.876], [4.644, 0.434, 21.691], [6.392, 0.403, 23.643], [7.056, 7.748, 16.017], [2.889, 5.655, 23.642], [9.894, 9.527, 22.185], [8.14, 1.69, 23.28], [3.13, 6.76, 19.381], [8.141, 6.939, 23.278], [0.903, 0.607, 19.453], [10.138, 3.368, 16.376], [6.102, 6.842, 18.969], [4.642, 1.692, 23.274], [4.64, 3.158, 21.885], [2.957, 2.739, 18.433], [6.444, 4.564, 20.096], [9.892, 8.092, 23.712], [2.674, 9.577, 19.793], [8.33, 0.526, 19.474], [6.39, 8.095, 23.7], [4.701, 5.514, 19.601], [4.641, 6.944, 23.269], [2.884, 1.589, 19.986], [6.389, 2.844, 23.709], [0.498, 4.427, 14.153], [1.138, 3.155, 21.885], [9.889, 5.65, 23.648], [8.148, 8.404, 21.887], [10.03, 7.767, 17.191], [9.887, 4.274, 22.178], [9.888, 2.842, 23.705], [8.468, 7.668, 18.486], [0.848, 6.948, 18.49], [7.962, 5.842, 19.507], [2.888, 4.276, 22.178], [9.911, 9.775, 20.042], [2.895, 8.094, 23.699], [4.462, 0.149, 19.518], [9.895, 0.402, 23.657], [9.544, 3.164, 18.413], [3.026, 4.314, 20.083], [2.889, 2.844, 23.705], [2.895, 9.527, 22.174], [8.147, 0.428, 21.7], [4.643, 5.679, 21.692], [2.994, 7.192, 16.34], [1.14, 1.691, 23.277], [2.896, 0.403, 23.642], [7.674, 2.22, 18.512], [7.996, 1.579, 15.31], [6.394, 9.915, 19.987], [6.507, 1.553, 16.776], [6.392, 4.276, 22.179], [8.138, 3.151, 21.885], [1.138, 6.941, 23.276], [9.813, 4.815, 20.012], [8.335, 4.805, 17.932], [8.139, 5.679, 21.696], [1.305, 5.432, 19.627], [6.107, 3.544, 16.474], [4.798, 1.551, 18.136], [1.137, 0.432, 21.696], [2.053, 4.714, 16.212], [6.398, 9.527, 22.174], [6.554, 8.489, 17.821], [5.054, 4.332, 16.695], [8.192, 7.372, 13.922], [10.263, 8.875, 12.201], [7.71, 5.14, 15.436], [4.645, 5.209, 15.722], [4.569, 9.104, 18.028], [8.12, 8.02, 15.091], [2.824, 7.032, 10.327], [5.249, 0.948, 15.269], [0.988, 9.163, 17.31], [9.182, 8.766, 15.626], [10.194, 6.043, 16.096], [1.851, 1.326, 17.666], [9.953, 2.001, 20.104], [7.506, 6.221, 11.818], [8.693, 2.021, 10.266], [0.067, 0.688, 15.845]]}, "structure_after_r2SCAN": {"cell_angstrom": [10.5, 10.5, 29.0], "elements": "O O Si O O O O Si O O O Si O O O Si O Si Si O O O O O O O Si O Si Si O O O Si O O Si O Si O Si O O O O Si O O Si O Si O O O O Si O O Si O O Si Si O O Si Si O Si Si O O O O Hf O O O O O O O O O Hf Hf O Hf Hf O O Hf O Hf O O O Hf O Hf Hf O O O O O O Hf Hf O O O Hf Hf O O Hf O Hf O O Hf O O O Hf O O O O Hf Hf O Hf O O O Hf O O O O Hf Hf B O Sr Sr O O B Sr O O O O O O Sr Sr Sr", "tags": "10001001100001100100101100100110101011111001100111110011100001001111001122121112221222121112211211212121222122111212121122221221111222112111212111111111111111111", "positions_angstrom": [[6.407, 9.066, 9.942], [10.329, 9.98, 5.513], [3.38, 1.358, 6.216], [6.757, 5.049, 8.41], [0.58, 9.387, 10.06], [6.169, 8.656, 5.712], [4.841, 9.188, 7.895], [3.116, 9.688, 11.835], [8.043, 2.096, 12.522], [3.032, 5.545, 5.288], [8.821, 7.913, 5.589], [7.364, 7.682, 6.256], [7.902, 3.769, 6.441], [1.517, 5.11, 11.621], [3.245, 2.077, 10.392], [0.332, 0.782, 6.331], [10.494, 8.426, 7.621], [4.254, 2.074, 9.163], [10.331, 9.633, 8.71], [9.469, 2.91, 8.437], [9.413, 4.59, 11.042], [4.723, 3.605, 9.037], [5.471, 1.96, 12.724], [5.404, 0.928, 9.418], [10.488, 4.592, 6.733], [1.016, 7.548, 5.322], [0.384, 4.295, 10.646], [3.54, 8.05, 5.95], [9.413, 3.357, 6.876], [6.667, 3.018, 12.354], [2.505, 2.963, 12.789], [0.295, 0.471, 7.935], [0.753, 2.669, 10.901], [10.304, 8.426, 5.991], [6.786, 4.315, 13.233], [1.853, 0.997, 5.895], [3.381, 5.459, 15.31], [5.278, 5.785, 10.481], [5.5, 0.482, 13.478], [9.675, 0.097, 13.126], [2.128, 2.006, 11.519], [9.912, 2.078, 6.009], [6.963, 6.157, 5.952], [6.665, 3.492, 10.739], [1.053, 4.866, 9.27], [3.625, 4.202, 6.054], [1.872, 6.428, 7.453], [2.371, 8.319, 12.128], [7.815, 8.536, 9.284], [3.816, 9.477, 10.319], [5.862, 4.537, 9.687], [7.538, 9.804, 17.323], [3.558, 1.579, 7.823], [3.666, 2.724, 5.364], [6.97, -0.169, 13.124], [5.109, 9.816, 9.374], [4.337, 10.057, 12.846], [4.324, 0.111, 5.749], [2.386, 6.914, 5.969], [5.187, 4.408, 6.421], [7.48, 7.823, 7.856], [0.65, 4.351, 15.597], [4.714, 9.126, 6.294], [2.556, 3.998, 7.277], [3.051, 5.451, 13.708], [1.944, 4.468, 13.05], [8.28, 0.755, 13.495], [2.065, 0.462, 11.979], [6.7, 4.818, 6.798], [1.29, 4.928, 7.689], [8.597, 7.701, 10.37], [8.696, 9.903, 8.955], [6.642, 4.965, 23.278], [1.392, 7.719, 21.517], [2.907, 7.642, 17.878], [1.384, 4.991, 21.326], [4.549, 3.736, 17.517], [10.052, 0.393, 17.6], [1.39, 3.214, 18.136], [4.896, 7.721, 21.505], [4.894, -0.254, 21.32], [6.642, -0.285, 23.273], [7.541, 7.322, 15.865], [3.139, 4.966, 23.271], [10.144, 8.839, 21.814], [8.39, 1.002, 22.91], [3.383, 6.108, 19.076], [8.391, 6.251, 22.907], [1.174, -0.084, 18.982], [10.394, 2.992, 16.028], [6.308, 6.157, 18.542], [4.892, 1.004, 22.904], [4.89, 2.469, 21.515], [3.209, 2.123, 18.067], [6.675, 3.899, 19.738], [10.142, 7.404, 23.342], [2.982, 8.937, 19.549], [8.614, -0.023, 19.126], [6.64, 7.406, 23.329], [4.95, 4.84, 19.235], [4.892, 6.256, 22.899], [3.068, 0.923, 19.586], [6.64, 2.156, 23.338], [0.607, 4.38, 13.955], [1.388, 2.466, 21.514], [10.139, 4.962, 23.278], [8.398, 7.716, 21.517], [10.239, 7.427, 17.159], [10.137, 3.586, 21.807], [10.138, 2.154, 23.335], [8.666, 7.103, 18.38], [1.112, 6.417, 18.231], [8.179, 5.203, 19.178], [3.138, 3.587, 21.807], [10.133, 9.127, 19.611], [3.145, 7.405, 23.328], [4.718, -0.442, 19.2], [10.145, -0.287, 23.286], [9.823, 2.59, 18.047], [3.269, 3.65, 19.724], [3.139, 2.155, 23.334], [3.145, 8.838, 21.803], [8.397, -0.26, 21.329], [4.893, 4.991, 21.322], [3.251, 6.862, 16.047], [1.39, 1.002, 22.906], [3.146, -0.286, 23.271], [7.93, 1.693, 18.236], [8.216, 1.158, 15.076], [6.66, 9.214, 19.615], [6.76, 1.095, 16.536], [6.642, 3.587, 21.809], [8.388, 2.462, 21.514], [1.389, 6.253, 22.906], [10.063, 4.161, 19.645], [8.568, 4.212, 17.603], [8.389, 4.99, 21.325], [1.564, 4.816, 19.267], [6.362, 3.102, 16.126], [5.079, 1.009, 17.886], [1.387, -0.256, 21.325], [2.264, 4.416, 15.937], [6.648, 8.838, 21.804], [6.808, 7.965, 17.654], [5.283, 3.851, 16.343], [8.561, 7.132, 13.698], [10.308, 8.488, 12.099], [7.998, 4.763, 15.204], [4.881, 4.832, 15.472], [4.821, 8.547, 17.752], [8.556, 7.672, 14.919], [3.038, 6.806, 10.336], [5.422, 0.593, 15.082], [1.271, 8.774, 17.371], [9.638, 8.399, 15.447], [10.362, 5.708, 16.039], [2.106, 0.794, 17.212], [10.231, 1.341, 19.714], [7.569, 6.074, 11.733], [8.908, 1.713, 10.186], [0.352, 0.249, 15.426]]}, "run_times": ["melt and quench of 2 cells with the learned potential PET-MAD, 64 runs (161 atoms): 2,542 to 6,473 s each on 4 vCPUs (AMD EPYC, Intel Xeon).", "r²SCAN relaxation, 127 runs (161 atoms): 115 to 875 s each on 16 vCPUs (AMD EPYC, Intel Xeon).", "HSE06 single point, 4 runs (161 atoms): 391 to 465 s each on 16 vCPUs (AMD EPYC)."]}